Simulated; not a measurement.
{"material": "amorphous Ge₂₈Te₆₆Se₆", "family": "selector and phase-change alloys", "design": {"base": "Te", "second": "Ge", "second_percent": 28, "third": "Se", "third_percent": 6, "fourth": null, "fourth_percent": 0}, "nominal_atomic_percent": {"Ge": 28.0, "Se": 6.0, "Te": 66.0}, "method": "One cell of this glass, which learned potentials quenched from the melt and DFT then relaxed. One cell's values scatter about the glass's. The melts were cooled under a load, which was chosen to bring six trial glasses near their measured densities. So fast a quench leaves more disorder than a real glass has, and the composition may really crystallise or unmix. VASP then calculated the cells in r²SCAN+rVV10 at one k-point, without spin. A cell counts as relaxed if no force is over 0.15 eV/Å. A learned potential proposes how the ions follow a strain or a field, and directions in which it slides are pinned. That can leave one cell's modulus a fifth too high. The moduli are Voigt's averages, an upper bound. Neighbours are counted within 0.4 Å of the sum of their covalent radii but not across four-membered rings, and their means are over the atoms. The mean bond length averages each kind of bond's median. The formation energy is from the elements' crystals and molecules, whose runs had their own cutoff and k-meshes, with no correction. The electrons' responses are plain r²SCAN's. The spectrum is of independent electrons on a finer mesh, with the empty bands raised by HSE06's shift. Tauc's line is fitted where α is 100,000 to 400,000 per cm. The index is at 1550 nm, from that spectrum alone. The index leaves out the defects' absorption, below the Tauc gap or under 0.25 eV in r²SCAN. A nearly gapless cell's index can be a fifth from the others'.", "check_against_measurements": {"summary": "Against measurements on chalcogenide films and glasses, this method's mean error, and its root-mean-square error in a change, were: density 3% low and 4% (32 cases, and 1 with no value); Young's modulus 14% low and 20% (32 cases); index 7% high and 11% (18 cases); dielectric constant κ 4% high and 24% (8 cases, and 2 with no value); Tauc gap 22% low and 29% (27 cases). Over amorphous materials of all sorts, they were 1% high and 2% for 50 bond lengths, and 1% high and 13% for 53 coordination numbers. Between like materials the Tauc gap did no better than predicting no change. There were too few cases to judge dielectric constant κ. No formation energy or thermal conductivity was compared.", "properties": {"density": {"bar": "met", "least_change_taken_as_resolved": "10%"}, "Young's modulus": {"bar": "missed, with an error in a change of 20%, against a bar of 13% and 44% for predicting no change", "least_change_taken_as_resolved": "22%"}, "refractive index": {"bar": "missed, with an error in a change of 11%, against a bar of 3.5% and 22% for predicting no change", "least_change_taken_as_resolved": "13%"}, "mean bond length": {"bar": "missed, with an error in a change of 2.7% among films, against a bar of 2% and 22% for predicting no change", "least_change_taken_as_resolved": "4%"}, "mean coordination number": {"bar": "missed, with an error in a change of 13% (15% among films), against a bar of 10% and 69% for predicting no change", "least_change_taken_as_resolved": "17%"}}, "failed": {"Tauc gap, between like materials": "an error in a change of 29%, against a bar of 9% and 24% for predicting no change"}}, "atoms_in_the_cell": {"Ge": 28, "Se": 6, "Te": 66}, "density_g_per_cm3": 5.357, "youngs_modulus_gpa": 21.926, "mean_coordination": 2.6, "mean_bond_length_angstrom": 2.648, "formation_energy_ev_per_atom": 0.046, "refractive_index": 4.339, "tauc_gap_ev": 0.583, "bulk_modulus_gpa": 16.897, "shear_modulus_gpa": 8.54, "hse06_gap_between_levels_at_gamma_ev": 0.749, "failures": ["It gave no response to a field. The electrons didn't reach self-consistency."], "structure_from_the_learned_potential": {"cubic_cell_side_angstrom": 14.965, "positions_angstrom": {"Ge": [[6.692, 12.438, 8.63], [9.228, 3.757, 8.849], [11.87, 1.552, 7.698], [3.814, 3.152, 0.402], [8.161, 0.369, 10.761], [14.233, 5.451, 11.098], [9.012, 8.718, 0.512], [12.284, 9.338, 9.259], [6.985, 3.696, 1.687], [4.027, 2.959, 6.784], [13.66, 13.346, 13.658], [7.644, 0.945, 14.281], [1.79, 11.529, 12.884], [7.624, 6.849, 4.045], [11.6, 4.475, 6.278], [5.866, 5.033, 9.926], [4.912, 10.223, 11.656], [10.066, 11.158, 7.077], [9.607, 5.801, 2.683], [9.529, 11.507, 3.309], [2.117, 11.952, 3.316], [13.387, 10.261, 11.337], [14.518, 14.693, 8.453], [3.333, 8.355, 1.969], [14.162, 14.642, 2.764], [2.823, 3.824, 11.217], [5.523, 10.363, 3.935], [5.392, 12.792, 12.028]], "Se": [[2.665, 4.821, 6.156], [3.202, 13.391, 13.106], [0.684, 3.76, 10.082], [8.69, 13.774, 14.481], [11.522, 3.289, 9.342], [0.157, 11.723, 14.581]], "Te": [[11.796, 12.088, 12.27], [11.959, 14.211, 8.921], [9.37, 3.177, 2.48], [0.032, 7.584, 5.428], [13.721, 2.208, 3.303], [13.322, 2.651, 0.587], [0.663, 11.243, 10.518], [7.25, 12.873, 3.12], [1.406, 5.327, 2.351], [3.144, 9.363, 13.379], [1.744, 14.329, 2.304], [11.974, 5.712, 3.826], [0.727, 9.87, 6.992], [6.749, 8.337, 11.798], [5.592, 4.835, 3.63], [14.392, 1.969, 7.096], [3.206, 6.671, 7.987], [12.686, 6.657, 9.053], [2.541, 2.228, 13.277], [14.513, 5.11, 0.07], [8.194, 1.369, 8.319], [9.236, 5.586, 6.992], [13.506, 8.353, 13.069], [4.593, 13.599, 9.544], [9.259, 9.543, 5.059], [4.6, 2.703, 9.411], [5.942, 6.376, 7.708], [4.79, 14.49, 5.191], [10.395, 6.548, 0.297], [4.17, 5.842, 0.628], [4.23, 5.99, 11.747], [10.677, 13.711, 4.109], [14.856, 10.541, 3.232], [12.374, 14.117, 0.844], [2.543, 0.877, 6.273], [8.464, 12.733, 10.551], [10.455, 0.837, 11.958], [6.383, 2.89, 5.55], [12.526, 4.471, 12.733], [14.963, 5.735, 7.521], [6.638, 12.573, 0.401], [8.186, 13.095, 6.587], [12.934, 10.742, 7.066], [13.377, 13.36, 4.957], [3.945, 10.984, 1.695], [0.706, 8.513, 1.514], [5.85, 1.338, 1.275], [9.704, 2.506, 14.051], [14.327, 0.637, 12.469], [9.667, 9.487, 9.152], [6.1, 1.085, 12.217], [8.18, 4.694, 11.036], [3.726, 11.923, 5.516], [6.752, 5.138, 14.523], [0.957, 13.023, 7.036], [6.164, 9.963, 7.941], [3.781, 8.232, 4.543], [8.694, 9.769, 13.113], [10.636, 10.694, 1.138], [0.851, 7.306, 11.993], [1.154, 14.942, 10.525], [3.782, 9.677, 9.291], [10.457, 2.067, 5.598], [12.16, 8.348, 5.238], [2.267, 2.66, 2.475], [6.856, 8.398, 1.957]]}}, "structure_relaxed_by_dft": {"cubic_cell_side_angstrom": 15.019, "positions_angstrom": {"Ge": [[6.731, 12.556, 8.646], [9.276, 3.722, 8.841], [11.846, 1.407, 7.639], [3.797, 4.196, 14.832], [8.184, 0.392, 10.848], [14.254, 5.549, 11.171], [9.06, 8.681, 0.392], [12.406, 9.501, 9.259], [6.758, 3.334, 1.729], [3.979, 3.074, 6.762], [13.718, 13.317, 13.813], [7.709, 0.668, 14.529], [1.872, 11.659, 13.034], [7.643, 6.771, 3.994], [11.653, 4.24, 6.144], [6.015, 5.009, 9.962], [5.006, 10.353, 11.75], [10.051, 11.069, 7.076], [9.538, 5.704, 2.599], [9.601, 11.213, 3.413], [2.081, 12.031, 3.287], [13.527, 10.37, 11.342], [14.567, 14.808, 8.716], [3.041, 8.341, 2.224], [14.196, 14.699, 2.655], [2.76, 4.005, 11.015], [5.441, 10.395, 4.028], [5.42, 13.02, 12.062]], "Se": [[2.687, 4.975, 6.236], [3.269, 13.53, 13.266], [0.637, 3.975, 9.892], [8.779, 13.557, 14.489], [11.557, 3.187, 9.253], [0.234, 11.775, 14.745]], "Te": [[11.873, 12.073, 12.37], [12.025, 14.213, 9.039], [9.208, 3.091, 2.517], [0.026, 7.741, 5.379], [13.671, 2.177, 3.219], [13.016, 2.999, 0.671], [0.779, 11.406, 10.663], [7.367, 12.682, 3.135], [1.288, 4.985, 2.535], [3.181, 9.456, 13.453], [1.764, 14.445, 2.355], [11.939, 5.605, 3.738], [0.743, 10.355, 7.127], [6.765, 8.368, 11.873], [5.536, 4.905, 3.505], [14.359, 1.884, 7.121], [3.416, 6.94, 8.083], [12.798, 6.796, 9.09], [2.411, 2.674, 13.201], [14.819, 5.112, 0.211], [7.942, 1.469, 8.422], [9.367, 5.469, 6.914], [13.614, 8.481, 13.102], [4.577, 13.673, 9.527], [9.097, 9.35, 5.194], [4.561, 2.733, 9.41], [6.11, 6.496, 7.83], [4.771, 14.644, 5.004], [10.143, 6.354, 0.141], [4.495, 6.664, 0.692], [4.357, 5.993, 11.742], [10.809, 13.386, 4.327], [14.866, 10.616, 3.289], [12.354, 13.974, 0.913], [2.556, 1.141, 5.791], [8.495, 12.813, 10.605], [10.465, 0.871, 12.041], [6.351, 3.086, 5.586], [12.552, 4.425, 12.656], [0.105, 5.997, 7.58], [6.788, 12.3, 0.442], [8.335, 13.15, 6.642], [12.893, 10.789, 6.932], [13.568, 13.436, 4.91], [3.895, 10.889, 1.726], [0.554, 8.599, 1.491], [6.02, 0.833, 1.541], [9.723, 2.311, 14.32], [14.361, 0.65, 12.878], [9.772, 9.527, 9.27], [6.18, 1.029, 12.406], [8.346, 4.7, 11.066], [3.682, 12.096, 5.508], [6.446, 4.358, 14.378], [1.083, 13.211, 7.265], [6.136, 10.112, 7.9], [3.636, 8.253, 4.717], [8.877, 9.706, 13.017], [10.794, 10.462, 1.261], [0.881, 7.34, 12.094], [1.093, 0.134, 10.832], [3.828, 9.758, 9.389], [10.408, 1.841, 5.553], [12.252, 8.178, 5.202], [2.892, 2.799, 1.872], [6.96, 8.525, 2.0]]}}, "run_times": ["melt and quench on a learned NEP in LAMMPS, and an anneal on PET-MAD-S 1.6, 6 runs (100 atoms): 645 to 668 s each on 4 vCPUs (Intel Xeon).", "r²SCAN+rVV10 relaxation in VASP, 6 runs (100 atoms): 1,182 to 1,823 s each on 16 vCPUs (AMD EPYC, Intel Xeon).", "a step, with no result, 4 runs: 96 to 12,455 s each on 16 vCPUs (AMD EPYC).", "r²SCAN+rVV10 elastic constants in VASP, 6 runs (100 atoms): 1,063 to 1,978 s each on 16 vCPUs (AMD EPYC, Intel Xeon).", "HSE06 levels in VASP, 4 runs (100 atoms): 202 to 268 s each on 16 vCPUs (AMD EPYC, Intel Xeon).", "r²SCAN optical spectrum in VASP, 4 runs (100 atoms): 519 to 948 s each on 16 vCPUs (AMD EPYC, Intel Xeon)."]}